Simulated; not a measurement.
{"formula": "SmOI", "space_group": "P4/nmm", "property": "relaxed structure and formation energy", "method": {"name": "r²SCAN+rVV10", "program": "our DFT code", "known_error": "On layered crystals in our tests, it missed measured formation enthalpies by 0.08 eV per atom and volumes by 1.9% on average. Its competing phases and elements may have used any of our builds. Put on one zero, their energies agreed within 0.13 meV per atom in nine of ten, but about one magnetic run in fifty ended in another state."}, "notes": ["A learned potential took the relaxation's first steps, and DFT finished it. No distortion of lower symmetry was looked for, except any that an order of spins or orbitals brings, so the crystal may be unstable against one.", "The values with spin–orbit coupling rest on a further run, with no atom moved. All the others leave it out. In our tests on six compounds, our DFT code and VASP differed by 0.01 eV per atom on average in the coupling's effect on the formation energy.", "The hull is built from a list of measured and predicted phases of these elements, in the same method. Most of those were relaxed by a learned potential and then loosely by DFT, which in a few left the potential's cell as it was.", "The formation energy is relative to rhombohedral Sm, O₂ molecules and solid I₂.", "Sm is calculated as trivalent, with its 4f electrons held in the core, so their moment and levels are left out. Its PAW file is pslibrary's, regenerated with an added f projector that was set by agreement with VASP.", "Holding 4f in the core leaves false steps in formation energy from one lanthanide to the next. In our tests against measurement, and relative to La₂O₃, the sesquioxides in plain r²SCAN are bound too weakly by 0.4 eV for each Pr, 0.25 for Nd and 0.1 for Sm, and too strongly by up to 0.1 for Tb to Er and 0.2 for Tm. Gd's and Lu's, with 4f in the valence, are 0.15 and 0.2 too weak on that scale. The steps are smaller in alloys. The energy above the hull mostly cancels these steps. A frozen 4f shell overstates the lanthanides' contraction. In our r²SCAN tests against measured cells, insulators' volumes were typically 2% too large with Pr or Nd and 1 to 2% too small with Dy to Tm, against 0.5% too large with Y, La or Lu. Sm's empty 4f level may really lie below the conduction band, and narrow the gap.", "The gap in r²SCAN+rVV10 is usually too narrow, unless a real 4f level lies inside it.", "With spin–orbit coupling a gap in r²SCAN+rVV10 is usually too narrow, so it needn't be nearer the real one than the gap without.", "Its values with spin–orbit coupling are our DFT code's without it, plus the changes that VASP finds in r²SCAN, since our DFT code can't add it with our PAW files that hold 4f electrons in the core."], "caution": "Some of these results are doubtful; see the notes after them.", "structure": {"origin_choice": 2, "cell": {"a": 4.004, "c": 9.206}, "sites": [["Sm", "2c", 0.25, 0.25, 0.1234], ["O", "2a", 0.75, 0.25, 0], ["I", "2c", 0.25, 0.25, 0.6725]], "relaxed_in": "r²SCAN+rVV10", "before_relaxation": {"source": "a calculated one from the Materials Project", "space_group": "P4/nmm", "origin_choice": 2, "cell": {"a": 4.021, "c": 9.443}, "sites": [["Sm", "2c", 0.25, 0.25, 0.1203], ["O", "2a", 0.75, 0.25, 0], ["I", "2c", 0.25, 0.25, 0.6782]]}}, "values": {"formation_energy_eV_per_atom": -3.031, "energy_above_hull_meV_per_atom": 0, "band_gap_eV": 3.98, "gap_is_direct": false, "least_direct_gap_eV": 4.13, "density_g_per_cm3": 6.6, "volume_Å3_per_atom": 24.6, "magnetic_order_without_4f_moments": "none", "formation_energy_with_spin_orbit_eV_per_atom": -3.014, "band_gap_with_spin_orbit_eV": 3.6, "least_direct_gap_with_spin_orbit_eV": 3.79, "dimensions_of_bonding": 2, "is_polar": false, "nearest_neighbours_Å": {"Sm–O": 2.3, "Sm–I": 3.4}, "neighbours": {"Sm": "4 O at 2.30 Å and 4 I at 3.40 Å [SmO₄I₄ square antiprism; 1 more I at 4.15 Å]", "O": "4 Sm at 2.30 Å", "I": "4 Sm at 3.40 Å"}, "shortest_distances_of_other_pairs_Å": {"Sm–Sm": 3.63}, "lowest_mixture_of_other_formulas": [{"formula": "Sm2O3", "space_group": "P-3m1", "share_of_atoms": 0.556, "formation_energy_eV_per_atom": -3.777, "structure_is_from": "the Materials Project"}, {"formula": "SmI3", "space_group": "Cmcm", "share_of_atoms": 0.444, "formation_energy_eV_per_atom": -1.639, "structure_is_by_analogy": true}], "energy_above_that_mixture_meV_per_atom": -205}, "notes_on_the_results": {"notes": ["Through its 4 O and 4 I, Sm shares faces with 4 Sm, edges with 4 Sm, and corners with 4 Sm.", "The strongest bonds, judged by their lengths, form layers, and the shortest contact between those is I–I at 4.25 Å.", "Learned potentials relaxed some other structures of this formula and put them higher, and DFT didn't calculate them, so one may still be lower.", "No moments survive from a start with parallel spins.", "The band gap is indirect, from a point near k = (0.22, 0, 0) to a point near k = (0.39, 0.39, 0.01). The least direct gap lies at Γ. Here k is in the reciprocal axes of the conventional cell.", "In VASP's r²SCAN, the gap with spin–orbit coupling is 3.64 eV, against 4.02 eV without it. Its band edges weren't searched for again with spin–orbit coupling, so its gap with that may be too wide."]}, "run_times": {"relaxation_and_ground_state": ["The learned potential PET-OMat, first guess at the structure, which DFT may not use (6 atoms): 16 s on 4 vCPUs (Intel Xeon).", "Our DFT code, r²SCAN+rVV10 single point (6 atoms, 64 k-points, spin-polarised): 17 s on 4 vCPUs (AMD EPYC 7R43).", "Our DFT code, r²SCAN+rVV10 relaxation (6 atoms, 64 k-points, 7 steps): 10 s on 4 vCPUs (Intel Xeon 6975P-C).", "Our DFT code, r²SCAN+rVV10 relaxation (6 atoms, 256 k-points, 2 steps): 8 s on 16 vCPUs (Intel Xeon).", "Our DFT code, r²SCAN+rVV10 single point with band energies, 3 runs (6 atoms, 64 k-points): from 10 s (bands at 11 k-points) to 20 s (bands at 63 k-points) on 4 vCPUs (Intel Xeon), summing to 41 s."]}}